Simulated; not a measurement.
{"formula": "Cu3AsSeS3", "space_group": "Cm", "property": "band gap", "method": {"name": "HSE06, without phonons or spin–orbit coupling, but for the values that name the coupling", "program": "dft", "known_error": "In our tests on 80 compounds of Cu or Ag, HSE06 missed the measured gap by 0.35 eV on average, and was usually too narrow."}, "notes": ["The change that spin–orbit coupling makes to the gap is from HSE06 made self-consistent with it.", "Coordinates of k are in the reciprocal axes of the conventional cell.", "The remaining notes are on the crystal's structure and ground state.", "r²SCAN puts Cu's and Ag's filled d levels too high, so such a compound's gap is typically 0.6 to 1.1 eV too narrow, and can close."], "values": {"band_gap_eV": 0.4, "gap_type": "indirect", "valence_top_at": "Γ", "conduction_bottom_at": "zone-boundary point k = (1, 0, −0.5)", "least_direct_gap_eV": 0.59, "least_direct_gap_at": "Γ", "band_gap_with_spin_orbit_eV": 0.39, "least_direct_gap_with_spin_orbit_eV": 0.58}, "structure": {"cell": {"a": 7.574, "b": 7.509, "c": 6.509, "beta": 125.24}, "sites": [["Cu", "2a", 0, 0, 0], ["Cu", "4b", 0.0043, 0.2645, 0.5262], ["As", "2a", 0.4893, 0, 0.0105], ["Se", "2a", 0.8765, 0, 0.2711], ["S", "2a", 0.3694, 0, 0.26], ["S", "4b", 0.3696, 0.2468, 0.7586]], "relaxed_in": "r²SCAN", "starting_structure": "a calculated one from the Open Quantum Materials Database"}, "ground_state": {"method": "r²SCAN", "program": "dft", "energy_above_hull_meV_per_atom": 33, "band_gap_eV": 0.0, "magnetic_order": "none"}, "run_times": {"this_property": ["HSE06 single point with band energies, 4 runs (8 atoms): from 39 s (75 k-points, bands at 3 k-points) to 2.0 min (100 k-points, bands at 3 k-points) on 16 vCPUs, summing to 6.1 min.", "HSE06 single point, 2 runs (8 atoms): 36 s (75 k-points) and 59 s (100 k-points) on 16 vCPUs (AMD EPYC).", "r²SCAN+SOC single point with band energies (8 atoms, 200 k-points, with a search for the band edges over many further k-points): 2.6 min on 16 vCPUs (Intel Xeon).", "HSE06+SOC single point with band energies, 2 runs (8 atoms, 75 k-points): 4.2 min (bands at 2 k-points) and 7.8 min (bands at 5 k-points) on 16 vCPUs.", "Together these used 5.9 vCPU-hours."]}}